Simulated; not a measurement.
{"formula": "AgGaO2", "space_group": "I-42d", "property": "refractive index and optical absorption", "method": {"name": "r²SCAN by independent particles, moved to HSE06's gap, without excitons, local fields, phonons or spin–orbit coupling", "program": "dft", "known_error": "In our tests on 54 crystals with direct gaps over 1.2 eV, it missed the refractive index measured below the gap by 3% on average, while Abbe numbers were about a quarter too high, and absorption near the edge was often only half the measured."}, "notes": ["The onsets share the error of HSE06's gap. In our tests on 80 compounds of Cu or Ag, HSE06 missed the measured gap by 0.35 eV on average, and was usually too narrow.", "The remaining notes are on the crystal's structure and ground state.", "r²SCAN puts Cu's and Ag's filled d levels too high, so such a compound's gap is typically 0.8 to 1.5 eV too narrow, and can close."], "caution": "Some of these results are doubtful; see the notes after them.", "values": {"refractive_index_at_long_wavelengths": 2.05, "electronic_permittivity": 4.2, "refractive_index_at_589_nm": 2.25, "refractive_index_at_589_nm_by_polarisation": {"across c": 2.34, "along c": 2.05}, "birefringence_at_long_wavelengths": 0.032, "birefringence_at_589_nm": 0.295, "abbe_number": null, "onset_of_direct_absorption_at_1_per_μm_eV": 1.78, "onset_above_band_gap_eV": 0.16, "onset_of_direct_absorption_at_10_per_μm_eV": 3.82, "direct_absorption_at_589_nm_per_μm": 3.3, "efficiency_of_an_ideal_solar_cell_0.5_μm_thick_by_direct_absorption_percent": 23.6}, "structure": {"cell": {"a": 5.113, "c": 8.275}, "sites": [["Ag", "4a", 0, 0, 0], ["Ga", "4b", 0, 0, 0.5], ["O", "8d", 0.3373, 0.25, 0.125]], "relaxed_in": "r²SCAN", "starting_structure": "a calculated one from the Open Quantum Materials Database"}, "ground_state": {"method": "r²SCAN", "program": "dft", "energy_above_hull_meV_per_atom": 88, "magnetic_order": "none"}, "notes_on_the_results": {"notes": ["Every transition is moved up by 1.18 eV, which makes the least direct gap 1.75 eV, as in HSE06. The band gap in HSE06 is 1.61 eV, and without phonons nothing is absorbed between the two.", "The transition across r²SCAN's least direct gap, at Γ, is weak: its Kane energy 2|p|²/m is 0.51 eV, as a mean over polarisations (0.00 across c and 1.5 along c). The first transition at that point whose mean Kane energy is 1 eV or more lies 0.36 eV higher.", "Some polarisation reaches 1 per μm at 1.75 eV, and at 1.94 eV all of them do, a spread of 0.19 eV. By axis, it is first reached at 1.94 eV across c and 1.75 eV along c.", "Light of 589 nm lies above the direct gap, so the index there is the real part of a complex one, which we haven't tested and which can change fast with the wavelength. The mean index doesn't rise from 656 nm to 486, where it is 2.23 and 2.12, so it has no Abbe number.", "Sunlight (AM1.5G) offers 25.1 mA/cm² above the band gap of 1.61 eV, of which a film 500 nm thick on a mirror, with no reflection at its front, absorbs 19.7 by direct transitions. With only the radiative loss of a perfect absorber with that gap, a film's efficiency would be 23.6%. That is as uncertain as the absorption near the edge.", "The shift exceeds the gap that it corrects, so the strength of the absorption near the edge is uncertain.", "Spin–orbit coupling, which is left out, narrows the band gap by 0.05 eV, and may move the onsets by as much.", "The remaining notes are on the crystal's structure and ground state.", "The crystal lies 88 meV per atom above another structure of this formula, one from the Materials Project in space group P6_3/mmc."]}, "run_times": {"this_property": ["HSE06 single point with band energies (8 atoms, 128 k-points, bands at 1 k-point): 34 s on 16 vCPUs (AMD EPYC).", "r²SCAN single point with independent-particle optics, 2 runs (8 atoms, 7×7×7 k-mesh): 13 s (1 k-point for the optics, 11 empty bands) and 1.8 min (25 empty bands) on 4 vCPUs (AMD EPYC).", "Together these used 17 vCPU-minutes."]}}